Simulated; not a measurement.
{"material": "amorphous Ta₆₃La₃₇ oxide", "family": "optical oxide films and glasses", "design": {"base": "Ta", "second": "La", "second_percent": 37, "third": null, "third_percent": 0, "fourth": null, "fourth_percent": 0}, "nominal_atomic_percent": {"La": 11.82, "O": 68.05, "Ta": 20.13}, "method": "One cell of this glass, which learned potentials quenched from the melt and DFT then relaxed. One cell's values scatter about the glass's. Springs kept the hot anions from pairing. So fast a quench leaves more disorder than a real glass has, and the composition may really crystallise or unmix. VASP then calculated the cells in r²SCAN+rVV10 at one k-point, without spin. A cell counts as relaxed if no force is over 0.15 eV/Å. A learned potential proposes how the ions follow a strain or a field, and directions in which it slides are pinned. That can leave one cell's modulus a fifth too high. The moduli are Voigt's averages, an upper bound. Neighbours are counted within 1.32 times the cation's usual distance to its three nearest anions, and their means are over the cations. The mean bond length averages each kind of bond's median. The formation energy is from the elements' crystals and molecules, whose runs had their own cutoff and k-meshes, with no correction. The electrons' responses are plain r²SCAN's. The spectrum is of independent electrons on a finer mesh, with the empty bands raised by HSE06's shift. Tauc's line is fitted where α is 30,000 to 200,000 per cm, and no gap is given where it ends well below the cells' lowest transitions. The index is at 633 nm, from ε∞ in a finite field, with that spectrum's dispersion.", "check_against_measurements": {"summary": "Against measurements on dense films and bulk glasses of oxides and oxynitrides, this method's mean error, and its root-mean-square error in a change, were: density 1% low and 5% (45 cases); Young's modulus 18% low and 21% (29 cases); index 1% high and 3% (34 cases); dielectric constant κ 3% low and 37% (76 cases); Tauc gap 13% low and 23% (31 cases, and 1 with no value). Over amorphous materials of all sorts, they were 1% high and 2% for 50 bond lengths, and 1% high and 13% for 53 coordination numbers. No formation energy or thermal conductivity was compared.", "properties": {"density": {"bar": "met", "least_change_taken_as_resolved": "12%"}, "Young's modulus": {"bar": "missed, with an error in a change of 21% (23% among films), against a bar of 11% and 64% for predicting no change", "least_change_taken_as_resolved": "26%"}, "refractive index": {"bar": "missed, with an error in a change of 4.1% among films, against a bar of 3.5% and 19% for predicting no change", "least_change_taken_as_resolved": "7%"}, "dielectric constant κ": {"bar": "missed, with an error in a change of 37% (45% among films), against a bar of 15% and 90% for predicting no change", "least_change_taken_as_resolved": "57%"}, "Tauc gap": {"bar": "missed, with an error in a change of 23%, against a bar of 9% and 39% for predicting no change", "least_change_taken_as_resolved": "26%"}, "mean bond length": {"bar": "missed, with an error in a change of 2.7% among films, against a bar of 2% and 22% for predicting no change", "least_change_taken_as_resolved": "4%"}, "mean coordination number": {"bar": "missed, with an error in a change of 13% (15% among films), against a bar of 10% and 69% for predicting no change", "least_change_taken_as_resolved": "17%"}}}, "known_limit": "In the comparison with measurements, five of nine films with much La or Zr had a calculated κ of 1.6 to 1.8 times the measured one, though two of LaLuO₃ had a third too little. So a rise in κ that comes from adding either may not be real.", "atoms_in_the_cell": {"La": 12, "O": 68, "Ta": 20}, "density_g_per_cm3": 7.503, "youngs_modulus_gpa": 90.602, "mean_coordination": 6.375, "mean_bond_length_angstrom": 2.196, "formation_energy_ev_per_atom": -3.369, "static_dielectric_constant": 28.061, "refractive_index": 2.101, "tauc_gap_ev": 4.936, "bulk_modulus_gpa": 90.739, "shear_modulus_gpa": 33.969, "electronic_dielectric_constant": 4.257, "hse06_gap_between_levels_at_gamma_ev": 4.773, "failures": [], "structure_from_the_learned_potential": {"cubic_cell_side_angstrom": 11.286, "positions_angstrom": {"La": [[3.784, 9.103, 7.626], [7.429, 1.399, 4.322], [0.741, 10.464, 9.942], [10.22, 7.564, 6.522], [0.175, 10.505, 3.453], [9.324, 4.372, 2.494], [5.189, 5.528, 9.248], [7.066, 8.147, 4.643], [4.014, 10.229, 3.766], [6.013, 2.467, 0.524], [2.69, 4.952, 0.96], [0.169, 3.333, 9.679]], "O": [[2.507, 4.362, 8.675], [3.974, 9.6, 1.546], [1.914, 3.256, 2.627], [4.731, 6.2, 0.36], [6.277, 8.106, 8.677], [0.783, 5.51, 10.822], [3.218, 5.36, 5.82], [9.078, 1.488, 6.228], [2.734, 6.273, 3.152], [2.916, 2.132, 5.521], [8.124, 10.033, 10.02], [8.405, 8.752, 2.747], [2.282, 0.059, 0.309], [5.976, 11.154, 0.693], [9.757, 7.416, 0.061], [1.848, 10.453, 7.989], [1.878, 2.763, 11.166], [7.17, 6.352, 10.534], [10.567, 3.324, 4.379], [5.989, 0.173, 6.035], [4.456, 7.963, 5.05], [11.156, 9.751, 5.937], [10.583, 7.993, 3.965], [0.352, 6.365, 8.105], [9.691, 5.055, 9.601], [5.925, 5.804, 5.424], [0.036, 1.051, 1.789], [4.373, 1.216, 10.379], [8.479, 9.365, 6.268], [9.118, 4.105, 6.806], [0.025, 6.299, 2.326], [10.179, 3.222, 0.572], [9.296, 2.446, 8.799], [3.13, 6.89, 7.979], [9.413, 11.164, 4.337], [4.186, 3.826, 10.65], [8.793, 10.963, 1.471], [2.322, 0.654, 3.184], [8.035, 1.446, 10.971], [5.057, 1.387, 3.816], [1.79, 1.758, 8.633], [6.928, 8.423, 0.526], [10.37, 0.756, 10.513], [7.014, 0.933, 8.51], [7.806, 3.859, 4.23], [0.787, 8.23, 10.01], [6.733, 4.499, 1.459], [8.379, 6.406, 2.02], [7.107, 5.218, 7.769], [3.977, 0.905, 7.798], [6.425, 10.193, 3.299], [9.944, 10.989, 8.195], [9.26, 7.633, 8.82], [0.371, 1.157, 6.198], [8.326, 2.175, 2.214], [3.935, 9.62, 9.911], [6.95, 3.705, 9.929], [0.556, 3.912, 6.986], [5.671, 6.792, 2.941], [4.832, 3.186, 8.188], [1.87, 8.814, 3.71], [2.982, 10.649, 5.813], [3.853, 2.043, 1.662], [8.49, 6.38, 5.385], [4.364, 4.188, 3.674], [6.571, 2.879, 6.231], [10.99, 9.218, 1.56], [0.977, 6.563, 5.568]], "Ta": [[7.686, 8.079, 9.828], [3.572, 2.486, 3.762], [9.572, 1.471, 0.942], [10.536, 2.843, 6.095], [4.294, 6.123, 4.414], [5.759, 1.518, 7.258], [9.917, 7.77, 1.995], [3.484, 2.535, 9.34], [8.331, 4.102, 8.798], [2.178, 0.726, 6.828], [6.443, 6.291, 1.216], [7.249, 9.983, 1.611], [8.661, 0.478, 9.413], [1.914, 1.666, 1.501], [1.961, 5.537, 7.294], [4.119, 10.69, 0.083], [10.962, 6.78, 9.978], [9.679, 10.823, 6.209], [7.49, 4.785, 5.8], [1.09, 7.154, 3.79]]}}, "structure_relaxed_by_dft": {"cubic_cell_side_angstrom": 11.215, "positions_angstrom": {"La": [[3.778, 9.048, 7.715], [7.384, 1.347, 4.316], [0.626, 10.274, 10.171], [10.158, 7.474, 6.392], [0.221, 10.448, 3.434], [9.214, 4.365, 2.492], [5.093, 5.493, 9.153], [6.986, 8.105, 4.649], [4.035, 10.232, 3.885], [5.969, 2.466, 0.575], [2.611, 5.018, 0.907], [0.115, 3.29, 9.647]], "O": [[2.496, 4.353, 8.654], [4.026, 9.571, 1.668], [1.97, 3.296, 2.599], [4.69, 6.197, 0.328], [6.212, 8.113, 8.569], [0.709, 5.459, 10.729], [3.223, 5.309, 5.758], [8.995, 1.474, 6.2], [2.76, 6.253, 3.075], [2.942, 2.095, 5.576], [8.078, 9.979, 9.953], [8.381, 8.667, 2.711], [2.248, 0.025, 0.394], [5.994, 11.117, 0.715], [9.669, 7.544, 11.142], [1.769, 10.409, 8.143], [1.878, 2.741, 11.099], [7.123, 6.306, 10.39], [10.508, 3.292, 4.324], [5.828, 0.12, 5.984], [4.469, 7.929, 4.983], [11.125, 9.646, 5.903], [10.56, 7.986, 3.854], [0.327, 6.29, 7.991], [9.594, 5.041, 9.548], [5.901, 5.797, 5.413], [0.041, 1.027, 1.769], [4.335, 1.202, 10.356], [8.434, 9.306, 6.203], [9.079, 4.12, 6.747], [0.073, 6.292, 2.221], [10.118, 3.223, 0.619], [9.203, 2.442, 8.692], [3.122, 6.836, 7.918], [9.394, 11.104, 4.297], [4.152, 3.812, 10.634], [8.792, 10.846, 1.412], [2.266, 0.718, 3.286], [7.978, 1.462, 10.896], [5.048, 1.42, 3.821], [1.733, 1.801, 8.601], [6.867, 8.365, 0.491], [10.303, 0.818, 10.425], [6.912, 0.889, 8.432], [7.684, 3.785, 4.163], [0.879, 8.095, 9.863], [6.729, 4.496, 1.434], [8.414, 6.386, 1.812], [7.032, 5.21, 7.693], [3.902, 0.868, 7.834], [6.439, 10.151, 3.323], [9.874, 10.913, 8.148], [9.198, 7.586, 8.659], [0.328, 1.103, 6.163], [8.216, 2.13, 2.202], [3.968, 9.518, 9.983], [6.859, 3.667, 9.874], [0.586, 3.863, 6.918], [5.703, 6.741, 2.904], [4.768, 3.158, 8.137], [1.92, 8.784, 3.677], [2.908, 10.493, 5.911], [3.841, 1.862, 1.677], [8.469, 6.294, 5.204], [4.374, 4.173, 3.635], [6.542, 2.866, 6.228], [11.017, 9.194, 1.43], [0.991, 6.486, 5.477]], "Ta": [[7.646, 8.052, 9.711], [3.521, 2.469, 3.812], [9.494, 1.459, 0.953], [10.461, 2.819, 6.049], [4.307, 6.066, 4.34], [5.647, 1.501, 7.201], [9.899, 7.747, 1.901], [3.43, 2.518, 9.327], [8.223, 4.102, 8.742], [2.091, 0.644, 6.92], [6.418, 6.285, 1.14], [7.224, 9.901, 1.611], [8.579, 0.511, 9.319], [1.91, 1.677, 1.512], [1.951, 5.467, 7.214], [4.121, 10.65, 0.183], [10.859, 6.738, 9.831], [9.658, 10.749, 6.177], [7.437, 4.731, 5.734], [1.127, 7.129, 3.722]]}}, "run_times": ["melt and quench on the learned potential PET-MAD-S 1.6 (with VASP's single points, to correct its pressure), 6 runs (100 to 101 atoms): 6,439 to 9,355 s each on 4 vCPUs (AMD EPYC).", "r²SCAN+rVV10 relaxation in VASP, 6 runs (100 to 101 atoms): 760 to 5,413 s each on 16 vCPUs (AMD EPYC, Intel Xeon).", "r²SCAN response to a field in VASP, 4 runs (100 atoms): 2,301 to 4,001 s each on 16 vCPUs (AMD EPYC).", "r²SCAN+rVV10 force constants in VASP, 4 runs (100 atoms): 1,024 to 2,137 s each on 16 vCPUs (AMD EPYC).", "r²SCAN+rVV10 elastic constants in VASP, 6 runs (100 to 101 atoms): 1,182 to 2,863 s each on 16 vCPUs (AMD EPYC, Intel Xeon).", "HSE06 levels in VASP, 4 runs (100 atoms): 343 to 599 s each on 16 vCPUs (AMD EPYC, Intel Xeon).", "r²SCAN optical spectrum in VASP, 4 runs (100 atoms): 836 to 1,903 s each on 16 vCPUs (AMD EPYC, Intel Xeon)."]}